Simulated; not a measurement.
{"formula": "Na2Mg3(SO4)3(OH)2·4H2O", "space_group": "Cmc2_1", "property": "orbital make-up of the electronic states", "method": {"name": "r²SCAN, with Löwdin's projections of the states", "program": "our DFT code", "known_error": "In our tests on 61 crystals, our DFT code and VASP agreed within 0.05 eV on a centre and 1 point on a share nine times in ten, but another choice of orbitals often changes a share by 10 to 60% of itself, and typically moves a centre by 0.1 eV, or by 0.3 for an early metal's d and 0.7 for a metal's p."}, "notes": ["Our DFT code projects the states on free atoms' orbitals, made orthogonal by Löwdin's method, and our own script averages over energy, so counts and shares are approximate.", "A shell's centre is the mean energy of the middle 80% of its filled states, over all its element's atoms, and its marks are the means around their 10% and 90% points. Its count includes its share of the bonds, so a formally empty shell has one too.", "What a shell has below the lowest energy that is counted, as in the 2s bands of N, O and F, is left out, so its count can be short.", "Energies are from the valence-band top, and states are counted down to −12 eV. A shell may have gaps between its marks, so its centre is a mean and needn't be a level. Weight in a distant band can pull a mark far out, and the centre too.", "The shares of the highest filled and the lowest empty state are means over any states that are degenerate with them. Those within 0.3 eV can differ, since a flatter band nearby can outweigh that state.", "The remaining notes are on the crystal's structure and ground state.", "The gap in r²SCAN is typically 20 to 30% too narrow, by our tests."], "caution": "Some of these results are doubtful; see the notes after them.", "values": {"filled_shells": {"H 1s": {"electrons_per_atom": 0.3, "centre_eV": -6.47, "lower_mark_eV": -7.6, "upper_mark_eV": -3.9}, "S 3p": {"electrons_per_atom": 1.2, "centre_eV": -5.95, "lower_mark_eV": -6.8, "upper_mark_eV": -3.8}, "O 2p": {"electrons_per_atom": 5.0, "centre_eV": -2.86, "lower_mark_eV": -6.8, "upper_mark_eV": -0.4}}, "shares_within_0.3_eV_of_the_valence_band_top_percent": {"O 2p": 99, "the rest": 1}, "shares_within_0.3_eV_of_the_conduction_band_bottom_percent": {"H 1s": 25, "O 2p": 4, "the rest": 71}, "shares_of_the_highest_filled_state_percent": {"O 2p": 99, "the rest": 1}, "shares_of_the_lowest_empty_state_percent": {"H 1s": 24, "O 2p": 2, "the rest": 74}}, "structure": {"cell": {"a": 20.384, "b": 7.267, "c": 9.848}, "sites": [["Na", "8b", 0.2826, 0.2183, 0.0443], ["Mg", "4a", 0, 0.2034, 0.2249], ["Mg", "8b", 0.0756, 0.4549, 0.5081], ["H", "4a", 0, 0.1917, 0.4705], ["H", "4a", 0, 0.4606, 0.7185], ["H", "8b", 0.0947, 0.0977, 0.6287], ["H", "8b", 0.1579, 0.1028, 0.9471], ["H", "8b", 0.1003, 0.2608, 0.7261], ["H", "8b", 0.206, -0.0112, 0.859], ["S", "4a", 0, 0.1848, 0.904], ["S", "8b", 0.1545, 0.2976, 0.2334], ["O", "4a", 0, 0.0651, 0.7855], ["O", "4a", 0, 0.076, 0.0302], ["O", "4a", 0, 0.3058, 0.4195], ["O", "4a", 0, 0.4609, 0.1396], ["O", "8b", 0.0594, 0.3044, 0.898], ["O", "8b", 0.1006, 0.1631, 0.2147], ["O", "8b", 0.1073, 0.2265, 0.6315], ["O", "8b", 0.1534, 0.4314, 0.1195], ["O", "8b", 0.1454, 0.3949, 0.3648], ["O", "8b", 0.1986, 0.0353, 0.9507], ["O", "8b", 0.218, 0.2021, 0.2355]], "relaxed_in": "r²SCAN", "starting_structure": "a calculated one from the Materials Project"}, "ground_state": {"method": "r²SCAN", "program": "our DFT code", "energy_above_hull_meV_per_atom": 9, "magnetic_order": "none"}, "notes_on_the_results": {"notes": ["The rest of the states lies in shells that aren't named, such as most elements' outer s, or in no orbital, as between the atoms. At the conduction-band bottom it is so large that the named shells are a poor description. Most metals' empty p shells aren't projected on, so their neighbours' counts and shares take in part of that weight.", "The remaining notes are on the crystal's structure and ground state.", "The crystal's relaxation moved far from the starting structure."]}, "run_times": {"this_property": ["Our DFT code, r²SCAN single point with density of states (72 atoms, 48 k-points, 384-point k-mesh for the density of states): 4.9 min on 16 vCPUs (AMD EPYC)."]}}